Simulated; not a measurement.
{"formula": "Mn3Al", "space_group": "Pmmm", "property": "altermagnetism and spin splitting", "method": {"name": "r²SCAN", "program": "dft", "known_error": "Its classing of a given order agreed with a second analysis for all 137 antiferromagnets in our tests, so it is as sure as the calculated order and structure."}, "notes": ["The remaining notes are on the crystal's structure and ground state.", "r²SCAN can give a metal moments that are too large, or that the real one lacks, and can choose the wrong order.", "r²SCAN's large moments on Mn made several metals' volumes over 5% too large in our tests."], "caution": "The crystal's structure or ground state is in some doubt; see the notes after the results.", "structure": {"cell": {"a": 3.004, "b": 3.228, "c": 5.736}, "sites": [["Mn", "1a", 0, 0, 0], ["Mn", "2t", 0.5, 0.5, 0.2425], ["Al", "1c", 0, 0, 0.5]], "relaxed_in": "r²SCAN", "starting_structure": "a calculated one from the Alexandria database"}, "values": {"is_altermagnet": false, "largest_spin_moment_within_a_sphere_μB": 3.38}, "ground_state": {"method": "r²SCAN", "program": "dft", "energy_above_hull_meV_per_atom": 43, "magnetic_order": "antiferromagnetic"}, "notes_on_the_results": {"notes": ["In the calculated order, spins are opposed in half of the Mn1–Mn2 pairs at 2.61 Å and in none of the Mn2–Mn2 pairs at 2.78 Å. An element's sites are numbered as they come in the structure. The real crystal's pattern can be another.", "It isn't an altermagnet, since a translation takes one spin's atoms to the other's, which makes the two spins' bands the same at every k-point. None of the orders that were searched is one.", "The remaining notes are on the crystal's structure and ground state.", "The crystal lies 43 meV per atom above another structure of this formula, one from our own calculations in space group I4/mmm.", "In its magnetic order, a distortion shifts atoms by up to 0.09 Å, which is averaged out in the structure that is given."]}}